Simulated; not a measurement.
{"formula": "CsK5Ru2O9", "space_group": "Pnma", "property": "Bader charges", "method": {"name": "r²SCAN, with Bader's analysis of the density", "program": "our DFT code", "known_error": "In our tests on over 100 crystals, our DFT code's and VASP's mean charges of an element differed by 0.01 e in the median, and by about 0.3 e at most, in perchlorates, where our DFT code's match a calculation with all the electrons."}, "notes": ["Sites are numbered by element in the order of the structure's list, and are given only where an element's atoms differ by 0.05 e or more.", "A Bader charge is not an oxidation state: in a salt it's usually smaller, and in an alloy it also counts how the atoms share the space.", "Our own script averages the atoms' charges, and gives any maximum of the density on a bond between two like atoms of a non-metal or metalloid to those atoms.", "The remaining notes are on the crystal's structure and ground state.", "r²SCAN can choose the wrong magnetic order, or give one to a crystal that really has none."], "caution": "The crystal's structure or ground state is in some doubt; see the notes after the results.", "values": {"mean_charges_e": {"Cs": 0.88, "K": 0.84, "Ru": 2.09, "O": -1.03}, "charges_of_unlike_sites_e": {"Ru1": 2.11, "Ru2": 2.06, "O1": -1.17, "O2": -1.17, "O3": -0.97, "O4": -0.93, "O5": -1.05, "O6": -1.03, "O7": -0.96}, "mean_basin_volumes_Å3": {"Cs": 37.1, "K": 19.4, "Ru": 12.2, "O": 17.6}}, "structure": {"cell": {"a": 17.025, "b": 8.223, "c": 9.077}, "sites": [["Cs", "4c", 0.2277, 0.25, 0.2436], ["K", "4c", 0.4784, 0.25, 0.7469], ["K", "8d", 0.0998, 0.0036, 0.5343], ["K", "8d", 0.1026, 0.5128, 0.9785], ["Ru", "4c", 0.0069, 0.25, 0.2517], ["Ru", "4c", 0.2457, 0.25, 0.8002], ["O", "4c", 0.0026, 0.25, 0.4657], ["O", "4c", 0.0102, 0.25, 0.038], ["O", "4c", 0.1469, 0.25, 0.736], ["O", "4c", 0.3144, 0.25, 0.6558], ["O", "4c", 0.4002, 0.25, 0.2538], ["O", "8d", 0.0596, 0.0599, 0.2551], ["O", "8d", 0.2439, 0.5777, 0.4176]], "relaxed_in": "r²SCAN", "starting_structure": "a calculated one from the Materials Project"}, "ground_state": {"method": "r²SCAN", "program": "our DFT code", "energy_above_hull_meV_per_atom": 0, "magnetic_order": "antiferromagnetic", "kind_of_order_is_decided_in_this_method": false}, "notes_on_the_results": {"notes": ["The remaining notes are on the crystal's structure and ground state.", "The magnetic order is undecided, since the lowest states are too close to rank with confidence.", "Without a U, the gap in r²SCAN of a compound with moments on an open d shell can be several times too narrow.", "The ground state leaves out spin–orbit coupling, which is strong on Ru, and can change or remove the moments, and with them the order and any gap."]}, "run_times": {"this_property": ["Our DFT code, r²SCAN single point with Bader charges (68 atoms, 36 k-points, spin-polarised): 6.5 min on 16 vCPUs (AMD EPYC)."]}}